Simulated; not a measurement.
{"formula": "Ti2I3Br3", "space_group": "P-62m", "property": "a calculation that gave no result", "of": {"calculation": "magnetocrystalline anisotropy", "settings": {"functional": "r2SCAN", "self-consistent": false}}, "method": {"name": "magnetocrystalline anisotropy, for the crystal as relaxed in r²SCAN+U+rVV10 (U = 1.4 eV on Ti)", "program": "dft"}, "notes": ["The remaining notes are on the crystal's structure and ground state.", "In our tests on five chlorides and bromides, the gap in r²SCAN with a U was up to 1.5 eV too narrow.", "r²SCAN+U+rVV10 can choose the wrong magnetic order, or give one to a crystal that really has none.", "A U can give moments to a compound with one d electron that really has none, as it does the metal SrVO₃, and VO₂, whose ions really pair."], "structure": {"cell": {"a": 6.984, "c": 6.396}, "sites": [["Ti", "2e", 0, 0, 0.2574], ["I", "3f", 0.325, 0, 0], ["Br", "3g", 0.7016, 0, 0.5]], "relaxed_in": "r²SCAN+U+rVV10 (U = 1.4 eV on Ti)", "starting_structure": "a calculated one from the Open Quantum Materials Database"}, "ground_state": {"method": "r²SCAN+U+rVV10", "program": "dft", "energy_above_hull_meV_per_atom": 26, "magnetic_order": "antiferromagnetic"}, "notes_on_the_results": {"notes": ["The anisotropy is not settled, since the spins' response to spin–orbit coupling could not be solved in second variation. Self-consistent runs, which don't need that response, weren't made."]}, "run_times": {"this_calculation": ["r²SCAN single point with force-theorem magnetic anisotropy, stopped by an error (16 atoms, 18 k-points, spin-polarised): 88 s on 16 vCPUs (Intel Xeon).", "r²SCAN single point, 2 runs (16 atoms, spin-polarised): 85 s (18 k-points) and 86 s (32 k-points) on 4 vCPUs (Intel Xeon).", "pymatgen, Ewald sums of magnetic dipoles: 1 s on 4 vCPUs (AMD EPYC).", "Together these used 35 vCPU-minutes."]}}